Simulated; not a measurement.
{"film": "amorphous In–Zn oxide (In:Zn = 1:1)", "defect": "an oxygen vacancy", "method": "Plane-wave PAW DFT in VASP 6.6.1, with the potentials In_d, Ga_d_GW, Zn, O and H, at 450 eV, in a periodic amorphous cell of about 72 metal atoms, made self-consistent at the one k-point (¼, ¼, ¼). Each run begins with a rough one in PBEsol, which in a charged cell gives a BRMIX warning, as it starts from neutral atoms. Every run is a single point at a structure that r²SCAN relaxed in our DFT code, in a cell that a learned potential had quenched. A defect's structure is a minimum from a search about one site. It needn't be the lowest there, nor its charge the stable one. The cell has one defect for about 100 O, and a uniform background cancels any charge. Its O are matched to the perfect film's by the least movement, which also names any vacant site, and a distance from the defect is from the nearest of that site and its H. r²SCAN and LAK are meta-GGAs, and HSE06 is a screened hybrid. A hyperfine coupling, as ESR or ENDOR sees it, is between the cell's one unpaired electron and a nucleus, with the atoms at rest, scalar relativity and no spin–orbit coupling. It has an isotropic (Fermi contact) part and a dipolar one, and its principal values include both. The core's polarisation is included for O, and left out for the metals. The nuclear g-factors are 5.586 for ¹H, −0.758 for ¹⁷O, 1.231 for ¹¹⁵In, 1.344 for ⁶⁹Ga and 0.350 for ⁶⁷Zn, from PySCF's table. An atom's spin is that within its own sphere, so the atoms' spins add up to less than one, and H's small sphere holds only about 37% of a neutral H atom's. The spread is the share of the atoms over which the spin lies, by the participation ratio of their spins' sizes. The pattern's standard deviation is that in field of all the ESR lines together, resolved splittings included, from the couplings of all the cell's In, Ga and H, taken as those isotopes, over all directions, at a g of 2 and in a much greater field. It isn't one line's width, and where one nucleus gives most of it, ESR may see separate lines. In, Ga and Zn count as bonded to O within 2.65, 2.35 and 2.5 Å, and to H within 2.45, 2.2 and 2.25, and H to O within 1.3.", "film's_making": "The film is modelled by 7 cubic, periodic and stoichiometric cells of 162 atoms, with no surface and no hydrogen of their own. A learned potential cooled each from a melt, at 10 K/ps from 1,900 to 700 K, at no pressure. 5 more of this film's cells were dropped for beginning to crystallise. r²SCAN relaxed the cells to zero pressure, though a cube keeps a shear stress of about 1 GPa, and aged them: it put a vacancy (neutral, and +2) or a proton at each O, or a hydride beside each metal atom, relaxed, undid that and relaxed again, and kept any form that was over 0.04 eV lower with no O–O or metal–metal bond. A wider search can still find lower ones. A sputtered or ALD film isn't made so, and its structure may differ.", "known_errors": "Such a form is almost never the stable one, and many sites have none. Of about 2,100, 99% lay over the mean of the two neighbouring charges in HSE06, and a neutral H atom by 1.7 to 3.2 eV. In eight small radicals in r²SCAN, each element's largest principal values were on average within 3% of those of PySCF with all electrons. In another, whose spin lies in a p orbital of O, r²SCAN's isotropic part there was 50% too large, and HSE06's 4%. At a Zn with spin in its d shell, the core's term that is left out can exceed the isotropic coupling. In six defects' cells in r²SCAN, four k-points moved the largest isotropic coupling by at most 3%, though in three the gap closed, so a larger cell, which wasn't tried, might not hold the electron so. LAK's and HSE06's values are at r²SCAN's structure, and would differ at their own. No second code has repeated a film.", "lab_check": "Against the largest principal values at ten nuclei, of interstitial Zn in ZnSe, H in CaF₂, muonium in MgO and the radicals ZnH, GaO and InO, HSE06's median miss was 5%, with eight within 30%, which passes our bars of 15% and three quarters. r²SCAN's was 5%, and LAK's 6%. But the only Ga and In among them, in GaO and InO, were 46 and 68% too small in HSE06, 30 and 44% in r²SCAN, and 10 and 12% in LAK. We found no measured coupling of a vacancy, or in a film.", "series": "Hyperfine couplings: oxygen vacancies in amorphous In–Zn oxide (In:Zn = 1:1)", "cell": {"name": "cell 7, site 151", "atoms_with_no_defect": "In36 Zn36 O90", "side_Å": 12.81, "film's_density_g/cm³": 6.32}, "charge": "+1", "metals_about_the_vacant_site_in_the_perfect_film": "InZn3", "atoms_within_4_Å_of_the_defect_or_described_below,_by_their_numbers_in_this_cell,_xyz_in_Å": "the vacant site: 0.00 0.00 0.00; In 23: 1.07 -0.68 1.12; Zn 46: -2.19 -0.37 -0.01; Zn 47: 0.18 -1.96 -1.38; O 84: -1.84 1.09 -1.17; O 76: 2.68 0.42 0.05; Zn 59: 0.17 2.29 1.75; O 105: -0.72 -1.69 2.38; O 143: 1.29 0.80 2.62; O 158: 0.16 -3.24 0.01; Zn 41: 2.74 -0.10 -1.83; O 107: -0.58 -1.60 -3.01; O 101: 2.63 -2.06 1.09; O 137: -2.78 -2.15 0.05; O 150: 2.05 -1.92 -2.12; O 155: -3.11 0.43 1.62; O 104: 0.70 3.06 -1.67; O 142: -1.22 3.25 0.82; In 26: -1.39 3.22 -1.32; In 15: -1.80 -0.10 3.29; O 148: 1.64 3.32 1.07; In 31: -1.55 -3.39 1.24; Zn 61: 3.19 2.36 0.24; In 16: 4.54 -0.84 0.54; Zn 51: -0.29 -2.48 4.23", "about_this_form": ["In r²SCAN this form's highest filled level lies over the conduction edge or within 0.6 eV of it, so in a larger cell the band may take its electrons."], "electrons": "one more than O²⁻, OH⁻, H⁻ and H₂ need", "spin's_spread": {"r²SCAN": 0.056, "LAK": 0.051, "HSE06": 0.044}, "atom_with_the_most_spin_in_its_sphere": {"r²SCAN": "In 23", "LAK": "In 23", "HSE06": "In 23"}, "nuclei,_which_are_any_H_and_the_atoms_with_the_most_spin_or_contact_density": [{"nucleus": "¹¹⁵In of atom 23", "neighbours": "O at 2.08, 2.12, 2.23 and 2.41 Å; nearest metal Zn at 2.94 Å", "from_the_defect_Å": 1.69, "in_the_perfect_film": "O at 2.04, 2.05, 2.06, 2.28 and 2.33 Å; nearest metal Zn at 3.05 Å", "moved_from_there_Å": 0.38, "spin_in_s,_p_and_d": {"r²SCAN": "0.114 0.072 0.003", "LAK": "0.124 0.082 -0.001", "HSE06": "0.138 0.074 0.004"}, "isotropic_coupling_MHz": {"r²SCAN": 3535, "LAK": 3645, "HSE06": 3902}, "principal_values_MHz": {"r²SCAN": [3460, 3465, 3681], "LAK": [3560, 3568, 3806], "HSE06": [3818, 3823, 4064]}}, {"nucleus": "¹⁷O of atom 76", "neighbours_(and_how_many_O_each_metal_has)": "Zn at 1.95 Å (4 O), Zn at 2.01 Å (4 O), In at 2.23 Å (4 O), In at 2.30 Å (7 O)", "from_the_defect_Å": 2.72, "in_the_perfect_film": "Zn at 1.96 Å (4 O), Zn at 1.99 Å (4 O), In at 2.21 Å (7 O), In at 2.33 Å (5 O)", "moved_from_there_Å": 0.22, "spin_in_s,_p_and_d": {"r²SCAN": "0.005 0.056 0.000", "LAK": "0.005 0.060 0.000", "HSE06": "0.006 0.057 0.000"}, "isotropic_coupling_MHz": {"r²SCAN": -43.5, "LAK": -46.1, "HSE06": -45.7}, "principal_values_MHz": {"r²SCAN": [-32.7, -32.9, -64.9], "LAK": [-35.4, -35.7, -67.3], "HSE06": [-34.4, -34.6, -68.0]}}, {"nucleus": "¹⁷O of atom 158", "neighbours_(and_how_many_O_each_metal_has)": "Zn at 1.89 Å (3 O), Zn at 1.98 Å (4 O), In at 2.11 Å (6 O)", "from_the_defect_Å": 3.25, "in_the_perfect_film": "Zn at 1.97 Å (4 O), Zn at 1.98 Å (4 O), In at 2.11 Å (6 O)", "moved_from_there_Å": 0.14, "spin_in_s,_p_and_d": {"r²SCAN": "0.004 0.054 0.000", "LAK": "0.005 0.054 0.000", "HSE06": "0.005 0.052 0.000"}, "isotropic_coupling_MHz": {"r²SCAN": -38.8, "LAK": -41.5, "HSE06": -40.1}, "principal_values_MHz": {"r²SCAN": [-28.3, -28.5, -59.6], "LAK": [-31.6, -31.7, -61.2], "HSE06": [-29.7, -29.9, -60.7]}}, {"nucleus": "⁶⁷Zn of atom 47", "neighbours": "O at 1.84, 1.89 and 2.01 Å; nearest metal Zn at 2.82 Å", "from_the_defect_Å": 2.4, "in_the_perfect_film": "O at 1.88, 1.97, 2.03 and 2.10 Å; nearest metal Zn at 2.89 Å", "moved_from_there_Å": 0.35, "spin_in_s,_p_and_d": {"r²SCAN": "0.002 0.014 0.017", "LAK": "0.001 0.015 0.017", "HSE06": "0.003 0.015 0.014"}, "isotropic_coupling_MHz": {"r²SCAN": 8.2, "LAK": 1.8, "HSE06": 10.9}, "principal_values_MHz": {"r²SCAN": [1.6, 6.6, 16.3], "LAK": [-0.2, -5.3, 11.0], "HSE06": [4.6, 8.9, 19.3]}}, {"nucleus": "⁶⁷Zn of atom 51", "neighbours": "O at 1.90, 2.01, 2.02 and 2.05 Å; nearest metal In at 2.97 Å", "from_the_defect_Å": 4.91, "in_the_perfect_film": "O at 1.89, 2.02, 2.02 and 2.04 Å; nearest metal In at 2.99 Å", "moved_from_there_Å": 0.07, "spin_in_s,_p_and_d": {"r²SCAN": "0.002 0.002 0.002", "LAK": "0.002 0.002 0.002", "HSE06": "0.002 0.002 0.001"}, "isotropic_coupling_MHz": {"r²SCAN": 10.2, "LAK": 9.2, "HSE06": 9.2}, "principal_values_MHz": {"r²SCAN": [9.3, 9.7, 11.5], "LAK": [8.3, 8.7, 10.6], "HSE06": [8.5, 8.7, 10.5]}}, {"nucleus": "¹¹⁵In of atom 16", "neighbours": "O at 2.21, 2.27, 2.27, 2.29, 2.30, 2.33 and 2.34 Å; nearest metal Zn at 2.93 Å", "from_the_defect_Å": 4.65, "in_the_perfect_film": "O at 2.21, 2.23, 2.25, 2.27, 2.31, 2.33 and 2.36 Å; nearest metal Zn at 2.91 Å", "moved_from_there_Å": 0.1, "spin_in_s,_p_and_d": {"r²SCAN": "0.002 0.000 0.000", "LAK": "0.002 0.000 0.000", "HSE06": "0.002 0.000 0.000"}, "isotropic_coupling_MHz": {"r²SCAN": 72.1, "LAK": 55.7, "HSE06": 64.6}, "principal_values_MHz": {"r²SCAN": [71.2, 71.5, 73.5], "LAK": [54.9, 55.0, 57.2], "HSE06": [63.7, 64.0, 66.2]}}], "ESR_pattern's_standard_deviation_mT": {"whole": {"r²SCAN": 363.1, "LAK": 374.2, "HSE06": 400.6}, "without_the_nucleus_that_adds_most": {"r²SCAN": 10.6, "LAK": 7.8, "HSE06": 8.8}}, "run_times": ["r²SCAN single point with spin, and hyperfine couplings, in VASP (161 atoms): 1,801 s on 16 vCPUs (AMD EPYC).", "LAK single point with spin, and hyperfine couplings, in VASP (161 atoms): 1,883 s on 16 vCPUs (Intel Xeon).", "HSE06 single point with spin, and hyperfine couplings, in VASP (161 atoms): 2,548 s on 32 vCPUs (AMD EPYC)."]}